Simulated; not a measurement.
{"material": "amorphous SiO₂/largely crystalline HfO₂ with an oxide layer of 50% B and 50% Y", "family": "dipole layers between amorphous silica and largely crystalline hafnia", "design": {"dopant": "B", "codopant": "Y", "share": 50}, "added_cations_1e14_per_cm2": {"B": 3.63, "Y": 3.63}, "method": "Learned potentials made this structure. NEP89 quenched the two films, and PET-MAD relaxed them, and then, with every mass set to 25 u, melted the middle of the stack at 5000 K, held it at 3200 K for 4.5 ps, cooled it to 1400 K in 9 ps and then to 100 K, and relaxed it. r²SCAN at 500 eV (PAW, Γ point, dipole correction) then relaxed it for up to 12 steps, towards 0.12 eV/Å. Atoms tagged 0 stayed where the potentials put them, and those tagged 2 moved as one body. The undoped stacks' and crystalline oxides' values were calculated beforehand in the DFT code, with the same PAW files. A threshold shift is the vacuum step of a blank, which is the same stack with a layer of HfO₂, less this stack's.", "check_against_measurements": "This method missed its check: for six elements, differences between mean shifts were 0.32 V off, where 0.25 was allowed and predicting no change gives 0.44. That supports a large change's direction, and not its size. The other quantities are unchecked. No measured shift was compared for B. Measured with Y alone, in other stacks: −0.14 V for 0.1 nm of its oxide, and −0.22 V for 0.7 nm (Zheng et al., IEEE Transactions on Electron Devices, 2022).", "limits": "There is no silicon channel, gate metal or fixed charge, and the layer was put at the interface by hand. The potentials have no explicit long-range electrostatics. PET-MAD's energies favour large dipoles more than r²SCAN's do, so it probably exaggerates differences between layers. The slab's free faces can set its gap. The melt's height is fixed by an assumed volume for each oxide, which the added thickness mostly repeats.", "note": "This is one small glass. Its step scatters from glass to glass by 0.6 to 1.2 V, depending on the layer, so only the mean of many is a prediction. A state's shares are as the DFT code divides it among the atoms, and another division would give other shares.", "zero_of_the_shifts": "The blank only adds HfO₂ to HfO₂, which should shift nothing, yet its vacuum step lies 0.26 ± 0.05 V from that of the stack with no layer, for an unknown cause. So the zero of these shifts is unsure by about that much, and those from the blank were mostly more negative than the measured ones. This layer's mean shift is negative from the blank and positive from the stack with no layer, so the calculation doesn't show which way it moves a threshold.", "threshold_shift_of_all_cells_V": {"mean": -0.194, "standard_error": 0.08, "cells": 128, "mean_from_the_stack_with_no_layer": 0.071}, "r2SCAN": {"vacuum_step_hafnia_less_silica_eV": -1.603, "slab_gap_eV": 3.884, "highest_filled_state_shares": {"O": 0.95, "Si": 0.03, "Hf": 0.0, "B": 0.0, "Y": 0.01}, "lowest_empty_state_shares": {"O": 0.39, "Si": 0.0, "Hf": 0.61, "B": 0.0, "Y": 0.0}, "threshold_shift_V": 0.637, "largest_force_left_eV_per_angstrom": 0.109, "dopants": {"B": {"effective_coordination_number": 3.37, "oxygen_bond_angstrom": 1.426, "share_of_its_oxygens_on_Si": 0.36, "share_of_its_oxygens_on_Hf": 0.71}, "Y": {"effective_coordination_number": 4.56, "oxygen_bond_angstrom": 2.196, "share_of_its_oxygens_on_Si": 0.41, "share_of_its_oxygens_on_Hf": 0.65}}, "Si_O_Si_bridges": 41, "oxygens_on_one_Si": 14, "O_O_bonds": 0}, "HSE06_on_that_structure": {"vacuum_step_hafnia_less_silica_eV": -1.707, "slab_gap_eV": 4.995}, "structure_from_the_learned_potentials": {"cell_angstrom": [10.5, 10.5, 29.0], "elements": "O Si Si Si O O O Si O O O O O O O Si O O Si Si O O Si O O Si O O Si O Si O Si O Si O O O Si O O O O O Si Si O O O Si O O O O Si O O Si O O O O O Si O Si O Si Si Si O O O O Hf O O O Hf Hf O Hf O Hf Hf O O Hf O O O O Hf O O O O Hf Hf O O O Hf O O Hf O O O O Hf O Hf Hf O O Hf Hf Hf O O O O O O O O O Hf O O Hf Hf Hf Hf O O O O Hf O O O O O B O Y O O O O B Y Y O O B O O B O Y O", "tags": "00010101100101010011101101110001011110000001000010010101011110101100010112121211111222221212111212222222112122211212121121221211112122121122211111111111111111111111", "positions_angstrom": [[7.743, 0.365, 5.624], [9.655, 6.299, 8.243], [7.18, 1.645, 6.5], [9.394, 4.516, 10.595], [1.966, 5.513, 5.827], [2.348, 3.441, 9.674], [10.245, 7.582, 7.458], [2.421, 9.246, 10.412], [3.062, 0.007, 11.157], [6.762, 8.245, 5.43], [7.498, 1.3, 8.078], [8.774, 8.627, 11.541], [8.402, 5.485, 7.593], [7.199, 10.178, 10.203], [0.429, 5.288, 8.165], [7.247, 9.116, 11.437], [3.124, 0.401, 6.851], [3.268, 7.054, 7.589], [10.311, 8.65, 12.109], [3.444, 5.029, 12.824], [10.149, 3.388, 9.658], [9.973, 4.476, 5.873], [4.724, 7.123, 11.086], [8.09, 5.322, 14.202], [5.882, 6.712, 7.417], [0.634, 5.743, 12.88], [8.017, 3.815, 11.086], [6.11, 7.984, 11.3], [1.796, 0.036, 7.721], [5.55, 1.588, 6.3], [4.544, 6.226, 8.176], [3.408, 8.008, 10.842], [3.195, 3.532, 8.267], [9.301, 6.031, 9.847], [10.17, 0.585, 14.208], [8.928, 1.48, 13.811], [10.182, 4.789, 12.006], [1.057, 1.199, 8.615], [6.973, 10.341, 8.626], [4.412, 6.795, 5.291], [4.245, 4.676, 7.793], [9.366, 8.758, 5.439], [4.045, 2.17, 8.376], [4.634, 6.027, 12.289], [7.913, 9.271, 6.019], [8.308, 4.665, 6.195], [7.144, 5.593, 5.392], [2.264, 9.379, 8.766], [3.582, 3.453, 12.664], [2.872, 6.86, 6.011], [5.365, 10.351, 8.268], [4.873, 6.273, 9.728], [7.734, 9.245, 7.668], [6.857, 10.048, 12.758], [6.051, 6.814, 5.806], [0.929, 1.856, 11.244], [7.751, 3.126, 6.169], [6.51, 9.276, 14.18], [10.46, 9.869, 13.176], [0.9, 8.864, 10.941], [0.825, 5.272, 14.429], [1.903, 3.441, 7.255], [0.064, 7.262, 12.89], [0.908, 4.65, 6.732], [2.097, 5.669, 12.189], [7.619, 6.648, 15.049], [0.64, 10.018, 6.75], [0.274, 8.526, 6.259], [4.538, 0.976, 7.418], [0.989, 2.446, 9.756], [1.712, 7.989, 5.621], [7.554, 8.025, 14.216], [6.106, 3.953, 20.127], [2.123, 5.807, 21.888], [9.996, 2.43, 19.514], [10.096, 2.312, 21.682], [0.117, 8.963, 17.561], [2.124, 9.308, 21.891], [4.858, 2.288, 19.476], [2.184, 4.398, 18.099], [3.562, 3.894, 19.64], [9.903, 5.784, 19.635], [3.06, 8.272, 16.395], [3.589, 9.306, 23.288], [6.254, 0.564, 22.186], [7.369, 2.315, 21.889], [4.841, 5.813, 21.704], [6.254, 7.562, 22.187], [0.72, 4.128, 20.053], [4.884, 0.56, 23.661], [2.151, 6.073, 16.393], [7.7, 4.064, 23.705], [2.287, 1.881, 15.968], [3.606, 0.742, 20.066], [8.955, 0.975, 18.696], [7.366, 9.313, 21.892], [0.646, 0.603, 20.05], [3.589, 2.306, 23.288], [8.846, 2.312, 23.269], [10.138, 7.562, 23.636], [7.698, 0.565, 23.704], [10.095, 5.811, 21.681], [3.588, 5.807, 23.286], [4.841, 9.312, 21.705], [7.508, 9.27, 18.361], [2.15, 0.631, 18.778], [2.441, 7.556, 23.705], [2.921, 6.347, 19.044], [2.441, 4.057, 23.704], [4.885, 7.558, 23.662], [1.01, 0.557, 22.169], [0.519, 5.72, 18.034], [1.722, 7.541, 18.006], [1.009, 4.057, 22.167], [2.817, 9.169, 18.879], [2.441, 0.556, 23.709], [4.771, 5.58, 19.446], [8.846, 5.811, 23.269], [7.121, 7.34, 18.069], [0.95, 2.498, 18.092], [10.14, 4.059, 23.637], [4.25, 5.055, 17.421], [10.137, 0.562, 23.637], [4.885, 4.06, 23.663], [5.599, 7.568, 19.784], [4.842, 2.314, 21.706], [6.099, 0.579, 20.048], [3.292, 5.377, 14.468], [4.79, 9.52, 19.559], [8.52, 7.199, 19.535], [2.124, 2.306, 21.891], [4.205, 6.457, 16.031], [1.009, 7.558, 22.167], [8.845, 9.311, 23.269], [4.428, 9.675, 15.97], [7.368, 5.812, 21.89], [5.496, 7.773, 16.906], [5.028, 10.475, 17.746], [7.699, 7.561, 23.703], [6.254, 4.062, 22.187], [10.094, 9.312, 21.682], [1.497, 0.165, 16.799], [3.368, 2.079, 17.774], [2.036, 3.845, 15.963], [6.541, 10.28, 15.46], [6.809, 4.754, 14.362], [4.997, 8.693, 14.281], [7.175, 0.703, 17.484], [1.067, 1.447, 14.351], [6.549, 2.791, 18.209], [0.608, 7.559, 19.906], [6.095, 5.808, 15.074], [0.294, 9.969, 16.651], [2.538, 1.552, 12.484], [7.527, 2.431, 12.566], [9.897, 10.358, 15.706], [6.667, 5.329, 18.423], [7.067, 3.993, 18.922], [8.25, 6.885, 16.479], [6.419, 3.564, 13.993], [1.937, 5.141, 15.268], [3.662, 0.823, 15.066], [9.43, 9.299, 19.517], [8.532, 3.974, 19.267]]}, "structure_after_r2SCAN": {"cell_angstrom": [10.5, 10.5, 29.0], "elements": "O Si Si Si O O O Si O O O O O O O Si O O Si Si O O Si O O Si O O Si O Si O Si O Si O O O Si O O O O O Si Si O O O Si O O O O Si O O Si O O O O O Si O Si O Si Si Si O O O O Hf O O O Hf Hf O Hf O Hf Hf O O Hf O O O O Hf O O O O Hf Hf O O O Hf O O Hf O O O O Hf O Hf Hf O O Hf Hf Hf O O O O O O O O O Hf O O Hf Hf Hf Hf O O O O Hf O O O O O B O Y O O O O B Y Y O O B O O B O Y O", "tags": "00010101100101010011101101110001011110000001000010010101011110101100010112121211111222221212111212222222112122211212121121221211112122121122211111111111111111111111", "positions_angstrom": [[7.743, 0.365, 5.624], [9.655, 6.299, 8.243], [7.18, 1.645, 6.5], [9.413, 4.557, 10.569], [1.966, 5.513, 5.827], [2.346, 3.425, 9.68], [10.245, 7.582, 7.458], [2.507, 9.33, 10.394], [3.149, 0.14, 11.042], [6.762, 8.245, 5.43], [7.498, 1.3, 8.078], [8.866, 8.783, 11.508], [8.402, 5.485, 7.593], [7.229, 10.248, 10.188], [0.429, 5.288, 8.165], [7.324, 9.2, 11.415], [3.124, 0.401, 6.851], [3.268, 7.054, 7.589], [10.39, 8.769, 12.094], [3.481, 5.173, 12.752], [10.143, 3.41, 9.632], [9.973, 4.476, 5.873], [4.82, 7.215, 11.052], [8.157, 5.503, 14.122], [5.882, 6.712, 7.417], [0.669, 5.845, 12.784], [8.018, 3.897, 11.045], [6.231, 8.028, 11.259], [1.796, 0.036, 7.721], [5.55, 1.588, 6.3], [4.544, 6.226, 8.176], [3.533, 8.136, 10.837], [3.195, 3.532, 8.267], [9.312, 6.077, 9.838], [10.235, 0.783, 14.07], [8.99, 1.636, 13.602], [10.244, 4.842, 11.945], [1.057, 1.199, 8.615], [6.973, 10.341, 8.626], [4.412, 6.795, 5.291], [4.245, 4.676, 7.793], [9.366, 8.758, 5.439], [4.045, 2.17, 8.376], [4.704, 6.142, 12.269], [7.913, 9.271, 6.019], [8.308, 4.665, 6.195], [7.144, 5.593, 5.392], [2.264, 9.379, 8.766], [3.624, 3.596, 12.606], [2.872, 6.86, 6.011], [5.365, 10.351, 8.268], [4.889, 6.312, 9.723], [7.734, 9.245, 7.668], [6.894, 10.173, 12.689], [6.051, 6.814, 5.806], [0.89, 1.852, 11.22], [7.751, 3.126, 6.169], [6.555, 9.423, 14.115], [10.569, 9.978, 13.166], [1.014, 8.953, 10.969], [0.859, 5.38, 14.327], [1.903, 3.441, 7.255], [0.077, 7.351, 12.833], [0.908, 4.65, 6.732], [2.14, 5.804, 12.092], [7.677, 6.811, 14.981], [0.64, 10.018, 6.75], [0.274, 8.526, 6.259], [4.538, 0.976, 7.418], [0.966, 2.447, 9.738], [1.712, 7.989, 5.621], [7.623, 8.199, 14.164], [6.063, 4.212, 19.991], [2.05, 6.074, 21.749], [9.964, 2.686, 19.383], [10.023, 2.579, 21.543], [0.154, 9.257, 17.434], [2.051, 9.575, 21.752], [4.822, 2.545, 19.332], [2.153, 4.646, 17.979], [3.523, 4.149, 19.5], [9.871, 6.051, 19.489], [3.072, 8.492, 16.275], [3.517, 9.573, 23.15], [6.181, 0.83, 22.048], [7.296, 2.582, 21.75], [4.769, 6.08, 21.565], [6.181, 7.828, 22.048], [0.667, 4.403, 19.922], [4.812, 0.827, 23.522], [2.159, 6.3, 16.252], [7.627, 4.33, 23.566], [2.394, 2.097, 15.784], [3.558, 1.007, 19.928], [8.947, 1.243, 18.537], [7.294, 9.58, 21.753], [0.605, 0.862, 19.92], [3.517, 2.573, 23.15], [8.774, 2.578, 23.13], [10.066, 7.829, 23.497], [7.625, 0.831, 23.565], [10.022, 6.078, 21.542], [3.516, 6.074, 23.147], [4.768, 9.579, 21.566], [7.522, 9.523, 18.21], [2.112, 0.897, 18.641], [2.369, 7.823, 23.566], [2.906, 6.607, 18.9], [2.369, 4.324, 23.565], [4.812, 7.825, 23.523], [0.937, 0.824, 22.03], [0.502, 5.977, 17.891], [1.715, 7.781, 17.847], [0.937, 4.323, 22.028], [2.785, 9.426, 18.747], [2.368, 0.823, 23.57], [4.742, 5.842, 19.307], [8.774, 6.077, 23.13], [7.111, 7.6, 17.952], [0.959, 2.745, 18.022], [10.067, 4.325, 23.498], [4.251, 5.302, 17.303], [10.064, 0.828, 23.498], [4.812, 4.327, 23.524], [5.566, 7.833, 19.654], [4.77, 2.58, 21.567], [6.048, 0.84, 19.903], [3.313, 5.538, 14.38], [4.723, 9.771, 19.425], [8.491, 7.466, 19.43], [2.051, 2.572, 21.752], [4.228, 6.674, 15.895], [0.936, 7.825, 22.028], [8.772, 9.578, 23.13], [4.447, 9.871, 15.838], [7.296, 6.079, 21.751], [5.505, 7.997, 16.773], [5.02, 10.675, 17.609], [7.627, 7.828, 23.564], [6.181, 4.329, 22.048], [10.022, 9.578, 21.543], [1.545, 0.437, 16.636], [3.388, 2.285, 17.624], [2.067, 4.049, 15.891], [6.559, 10.466, 15.356], [6.876, 4.937, 14.268], [5.047, 8.821, 14.191], [7.152, 0.958, 17.371], [1.123, 1.658, 14.21], [6.521, 3.049, 18.078], [0.577, 7.809, 19.767], [6.148, 5.991, 14.98], [0.33, 10.255, 16.519], [2.608, 1.692, 12.346], [7.473, 2.515, 12.475], [9.921, 10.648, 15.595], [6.645, 5.59, 18.3], [7.038, 4.252, 18.788], [8.284, 7.047, 16.423], [6.486, 3.742, 13.91], [1.97, 5.317, 15.167], [3.743, 1.027, 14.874], [9.428, 9.558, 19.37], [8.498, 4.232, 19.132]]}, "run_times": ["melt and quench of 2 cells with the learned potential PET-MAD, 64 runs (164 atoms): 2,114 to 5,485 s each on 4 vCPUs (AMD EPYC, Intel Xeon).", "r²SCAN relaxation, 128 runs (164 atoms): 118 to 1,173 s each on 16 vCPUs (AMD EPYC, Intel Xeon).", "HSE06 single point, 4 runs (164 atoms): 602 to 1,145 s each on 16 vCPUs (Intel Xeon)."]}